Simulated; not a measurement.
{"formula": "VSbO5", "space_group": "C2/c", "property": "relaxed structure and formation energy", "method": {"name": "r²SCAN", "program": "dft", "known_error": "On oxides and halides in our tests, it missed measured formation enthalpies by 0.07 eV per atom and volumes by 1% on average. Its competing phases and elements may have used any of our builds. Put on one zero, their energies agreed within 0.13 meV per atom in nine of ten, but about one magnetic run in fifty ended in another state."}, "notes": ["A learned potential took the relaxation's first steps, and DFT finished it. No distortion of lower symmetry was looked for, except any that an order of spins or orbitals brings, so the crystal may be unstable against one.", "The values with spin–orbit coupling rest on a further run, with no atom moved. All the others leave it out.", "The hull is built from a list of measured and predicted phases of these elements, in the same method. Most of those were relaxed by a learned potential and then loosely by DFT, which in a few left the potential's cell as it was.", "In our tests the cohesive energies of 22 transition metals missed by 0.4 eV per atom on average, and a compound carries its elements' errors in proportion.", "A label such as O1 counts that element's sites, in the structure's order.", "The formation energy is relative to bcc V, rhombohedral Sb and O₂ molecules.", "In our tests on thirteen oxides of pentavalent V, the gap in r²SCAN was from 13% narrower than the measured one to 30% wider, and more often wider."], "values": {"formation_energy_eV_per_atom": -1.981, "energy_above_hull_meV_per_atom": 0, "cohesive_energy_eV_per_atom": 5.04, "band_gap_eV": 2.36, "gap_is_direct": true, "least_direct_gap_eV": 2.36, "density_g_per_cm3": 4.17, "volume_Å3_per_atom": 14.39, "magnetic_order": "none", "formation_energy_with_spin_orbit_eV_per_atom": -1.975, "band_gap_with_spin_orbit_eV": 2.36, "least_direct_gap_with_spin_orbit_eV": 2.36, "dimensions_of_bonding": 3, "is_polar": false, "nearest_neighbours_Å": {"V–O": 1.7, "Sb–O": 1.92}, "neighbours": {"V": "4 O (2 at 1.70 and 2 at 1.71 Å) [VO₄ tetrahedron, angles 103 to 112°]", "Sb": "6 O (2 at 1.92, 2 at 1.99 and 2 at 2.00 Å) [SbO₆ octahedron, angles 87 to 93°]", "O1": "2 Sb at 1.92 Å (139° apart)", "O2": "1 V at 1.70 Å and 1 Sb at 2.00 Å (V–O–Sb 135°)", "O3": "1 V at 1.71 Å and 1 Sb at 1.99 Å (V–O–Sb 147°)"}, "shortest_distances_of_other_pairs_Å": {"V–Sb": 3.42, "Sb–Sb": 3.6}, "lowest_mixture_of_other_formulas": [{"formula": "Sb2O5", "space_group": "C2/c", "share_of_atoms": 0.5, "formation_energy_eV_per_atom": -1.415}, {"formula": "V2O5", "space_group": "P4/n", "share_of_atoms": 0.5, "formation_energy_eV_per_atom": -2.478, "structure_is_from": "our own calculations"}], "energy_above_that_mixture_meV_per_atom": -35}, "structure": {"cell": {"a": 7.085, "b": 8.637, "c": 7.204, "beta": 113.9}, "sites": [["V", "4e", 0, 0.3366, 0.25], ["Sb", "4a", 0, 0, 0], ["O", "4e", 0, 0.9219, 0.25], ["O", "8f", 0.0769, 0.2147, 0.1091], ["O", "8f", 0.202, 0.4481, 0.406]], "relaxed_in": "r²SCAN", "before_relaxation": {"source": "a calculated one, made by putting other elements into a structure from the Materials Project or the Crystallography Open Database and relaxing it with the learned potential PET-OMat", "space_group": "C2/c", "cell": {"a": 7.208, "b": 8.802, "c": 7.295, "beta": 114}, "sites": [["V", "4e", 0, 0.335, 0.25], ["Sb", "4a", 0, 0, 0], ["O", "4e", 0, 0.9198, 0.25], ["O", "8f", 0.0778, 0.213, 0.1083], ["O", "8f", 0.2028, 0.4472, 0.4059]]}}, "notes_on_the_results": {"notes": ["Through its 4 O, V shares corners with 4 Sb. Through its 6 O, Sb shares corners with 4 V and 2 Sb (Sb–O–Sb 139°).", "The V₂O₅ in the mixture lies 12 meV per atom below a measured form, which is in space group Pmmn (COD 2020756).", "Learned potentials relaxed some other structures of this formula and put them higher, and DFT didn't calculate them. The nearest are in space groups P4/n, P2_1/c and Cc, and are estimated to lie about 205, 215 and 215 meV per atom higher.", "The relaxed crystal is itself among the listed phases, one from Alexandria.", "No moments survive from a start with parallel spins.", "The band gap is direct, at the zone-boundary point k = (0, 1, 0). Here k is in the reciprocal axes of the conventional cell."]}, "run_times": {"relaxation_and_ground_state": ["r²SCAN single point, 2 runs (14 atoms): 6 s (32 k-points) and 13 s (45 k-points, spin-polarised) on 4 vCPUs (AMD EPYC).", "r²SCAN single point (14 atoms, 245 k-points): 7 s on 16 vCPUs (AMD EPYC).", "r²SCAN relaxation (14 atoms, 45 k-points, 6 steps): 14 s on 4 vCPUs (AMD EPYC).", "r²SCAN single point with band energies (14 atoms, 48 k-points, bands at 108 k-points): 6 s on 16 vCPUs (AMD EPYC).", "r²SCAN single point with band energies (14 atoms, 48 k-points, bands at 5 k-points): 6 s on 4 vCPUs (AMD EPYC).", "r²SCAN+SOC single point with band energies (14 atoms, 32 k-points, bands at 9 k-points): 7 s on 16 vCPUs (AMD EPYC).", "Together these used 7.9 vCPU-minutes."]}}